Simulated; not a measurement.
{"formula": "MgV2O6", "space_group": "C2/m", "property": "lattice thermal conductivity", "of": {"temperature_K": 300}, "method": {"name": "the phonons' Boltzmann equation with three-phonon, four-phonon and isotope scattering, and wave-like tunnelling between branches, on forces from r²SCAN", "program": "The DFT code, phono3py 4.13 and FourPhonon 1.3, with our own scripts for the force constants", "known_error": "In our test of r²SCAN near 300 K on 7 crystals with such strongly damped phonons, it was typically a factor of 1.4 from the measured value, and mostly too low."}, "notes": ["The crystal is taken as perfectly ordered, and any mixing of its elements on one kind of site, as in a solid solution, would usually lower the conductivity, and greatly if their masses differ widely.", "The conductivity is a mean over directions, for the perfect lattice as it is at 0 K, whether or not that survives to this temperature.", "The force constants were fitted to the forces in 158 randomly displaced supercells, with Born charges found by perturbation theory with r²SCAN.", "The strongest bonds set the cubic forces' share, which says little of a loosely held atom.", "The carriers' medians are weighted by the heat that each mode carries, and that of the free path needn't be the product of the other two. These medians follow whichever modes still carry the heat, so more scattering can raise them.", "The carriers' speed along a direction is only its part that way, and the figures that name no direction are of the mean.", "Branches are counted from the lowest at each wavevector.", "The phonons' mesh has 1,050 wavevectors, and a listed mode's share of the heat is that of all its equivalent wavevectors together. The modes nearest Γ also stand for the longer waves that the mesh misses, so their shares, and those of the lowest frequencies, depend on the mesh. The four-phonon rates are sampled at random, so the lifetime and share of a mode that is scattered mostly that way can be far off.", "Tunnelling between branches is in the conductivity, and is left out of the shares of the heat and of the medians.", "An element's sites are numbered in the order in which the structure lists them.", "Wavevectors q are in the reciprocal axes of the conventional cell.", "The remaining notes are on the crystal's structure and ground state.", "A crystal with this formula and space group has been made, but this one began from another, predicted structure, and needn't have the same arrangement of atoms.", "In our tests on thirteen oxides of pentavalent V, the gap in r²SCAN was from 13% narrower than the measured one to 30% wider, and more often wider."], "caution": "Some of these results are doubtful; see the notes after them.", "structure": {"cell": {"a": 9.733, "b": 3.46, "c": 6.996, "beta": 98.61}, "sites": [["Mg", "2a", 0, 0, 0], ["V", "4i", 0.2523, 0, 0.6903], ["O", "4i", 0.1035, 0, 0.7694], ["O", "4i", 0.2217, 0, 0.392], ["O", "4i", 0.3791, 0, 0.8815]], "relaxed_in": "r²SCAN", "starting_structure": "a calculated one from the Alexandria database"}, "values": {"conductivity_W_per_m_K": 3.5, "conductivity_by_axis_W_per_m_K": {"a": 2.7, "b": 4.7, "c": 3.4}, "principal_conductivities_W_per_m_K": [2.0, 3.8, 4.7], "isotopically_pure_conductivity_W_per_m_K": 3.5, "conductivity_in_100_nm_grains_W_per_m_K": 3.2, "conductivity_by_axis_within_one_100_nm_grain_W_per_m_K": {"a": 2.3, "b": 4.5, "c": 2.9}, "frequency_below_which_heat_is_carried_in_100_nm_grains_cm-1": {"50%": 131, "90%": 644}, "percent_of_heat_by_the_lowest_three_branches_in_100_nm_grains": 48, "lattice_thermal_diffusivity_mm2_per_s": 1.5, "isochoric_heat_capacity_MJ_per_m3_K": 2.3, "heat_carriers": {"median_free_path_nm": 4.2, "median_speed_km_per_s": 3.1, "median_lifetime_ps": 1.5, "percent_of_heat_capacity_that_carries_half_the_heat": 4.5}, "heat_carriers_along_the_best_direction": {"median_speed_km_per_s": 2.7, "median_lifetime_ps": 0.85, "percent_of_heat_capacity_that_carries_half_the_heat": 5.1}, "heat_carriers_along_the_worst_direction": {"median_speed_km_per_s": 2.1, "median_lifetime_ps": 1.9, "percent_of_heat_capacity_that_carries_half_the_heat": 1.3}, "frequency_below_which_heat_is_carried_cm-1": {"50%": 112, "90%": 627}, "percent_of_heat_by_frequency_cm-1": {"0 to 100": 47, "100 to 200": 19, "200 to 300": 7, "300 to 400": 10, "400 to 500": 4, "500 to 600": 3, "600 to 700": 4, "700 to 800": 2, "over 800": 4}, "percent_of_heat_by_branch": {"1": 15, "2": 22, "3": 16, "4": 6, "5": 4, "6": 2, "7 to 27": 35}, "modes_that_carry_the_most_heat": [{"branch": 2, "at": "q = (1/5, 1/15, 0)", "equivalent_wavevectors": 4, "frequency_cm-1": 37, "speed_km_per_s": 4.8, "lifetime_ps": 14, "percent_of_heat": 2.3}, {"branch": 2, "at": "q = (1/5, 0, −1/7)", "equivalent_wavevectors": 2, "frequency_cm-1": 31, "speed_km_per_s": 3.6, "lifetime_ps": 40, "percent_of_heat": 2.0}, {"branch": 3, "at": "q = (0, 0, 1/7)", "equivalent_wavevectors": 2, "frequency_cm-1": 42, "speed_km_per_s": 6.1, "lifetime_ps": 12, "percent_of_heat": 1.8}, {"branch": 3, "at": "q = (1/5, 0, 0)", "equivalent_wavevectors": 2, "frequency_cm-1": 30, "speed_km_per_s": 5.2, "lifetime_ps": 13, "percent_of_heat": 1.6}, {"branch": 1, "at": "q = (1/5, 0, −1/7)", "equivalent_wavevectors": 2, "frequency_cm-1": 28, "speed_km_per_s": 3.2, "lifetime_ps": 29, "percent_of_heat": 1.2}, {"branch": 2, "at": "q = (0, 1/15, 1/7)", "equivalent_wavevectors": 4, "frequency_cm-1": 38, "speed_km_per_s": 4.4, "lifetime_ps": 7.8, "percent_of_heat": 1.1}, {"branch": 1, "at": "q = (1/5, 0, 0)", "equivalent_wavevectors": 2, "frequency_cm-1": 17, "speed_km_per_s": 3.0, "lifetime_ps": 26, "percent_of_heat": 1.0}, {"branch": 3, "at": "q = (1/5, 0, 1/7)", "equivalent_wavevectors": 2, "frequency_cm-1": 43, "speed_km_per_s": 4.8, "lifetime_ps": 10, "percent_of_heat": 0.8}], "heat_capacity_weighted_anharmonic_linewidth_percent_of_frequency": 4.2, "cubic_forces_at_classical_thermal_displacements_percent_of_harmonic": 14, "four_phonon_percent_of_heat_carrying_phonons_scattering": 18, "tunnelling_percent_of_conductivity": 14}, "ground_state": {"method": "r²SCAN", "program": "dft", "energy_above_hull_meV_per_atom": 19, "magnetic_order": "none"}, "notes_on_the_results": {"notes": ["The direction of the lowest principal value lies 29° from the normal to b and c.", "The conductivity would be 22% higher without four-phonon scattering, and 1% lower in the relaxation-time approximation.", "Our own correction for the longest sound waves, which phono3py's mesh samples poorly, gives 7% of the conductivity.", "The grains' walls are taken to scatter every phonon. The conductivity in grains includes 0.48 W/(m K) of tunnelling, which was calculated again with the walls' scattering added to the modes' widths. The values by axis within one grain include tunnelling.", "Tunnelling isn't calculated again for the mean values without four-phonon scattering and with one isotope of each element, but is held at 0.48 W/(m K).", "By the fitted force constants, the lowest optical mode at Γ is 107 cm⁻¹, moving the atoms mostly along a, with 67% of its kinetic energy on O (28% on O1 and 25% on O3) and 33% on V; and the lowest mode of the waves that double the cell, at q = (0, 0, 1/2), is 42 cm⁻¹, moving the atoms mostly along a, with 50% of its kinetic energy on O (18% on O1 and 17% on O3) and 41% on V. A mode can be low because its atoms are heavy, so these shares needn't show which atom is held most loosely.", "At 300 K its phonons are strongly damped. Heat then also shifts their frequencies, which is left out, and can change the value by a third or more.", "A separate calculation of its harmonic spectrum, by frozen waves, found no imaginary mode at its own wavevectors.", "The remaining notes are on the crystal's structure and ground state.", "The crystal lies 19 meV per atom above another structure of this formula, one built by analogy with a form of NiV₂O₆, in space group C2/c.", "Another structure of this formula, a measured one (COD 1522587) in space group C2/m too but 13% smaller in volume, lies 6 meV per atom below the crystal."]}, "run_times": {"this_property": ["Drawing of randomly displaced supercells: 2 s on 4 vCPUs (AMD EPYC).", "r²SCAN single point, 158 runs: from 9 s (27 atoms, 2×2×2 k-mesh) to 22 s (45 atoms, 2×2×2 k-mesh) on 4 vCPUs (AMD EPYC), summing to 40 min.", "r²SCAN single point, 4 runs (45 atoms, 12 k-points): 11 s each on 16 vCPUs (AMD EPYC), summing to 44 s.", "r²SCAN DFPT permittivity and Born charges with their ground state (9 atoms, 80 k-points, further k-points of its own for the field's response): 11 s on 16 vCPUs (AMD EPYC).", "phono3py and FourPhonon, phonon Boltzmann transport with three-phonon scattering and randomly sampled four-phonon processes, after a fit of force constants to given forces (9 atoms, 1,050 three-phonon q-points): 3.6 min on 16 vCPUs (AMD EPYC).", "Together these used 3.9 vCPU-hours."]}}